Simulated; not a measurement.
{"formula": "Li2UPuN4", "space_group": "I-4m2", "property": "effective masses", "method": {"name": "r²SCAN without spin–orbit coupling or phonons, as the bare bands' conductivity masses, averaged over each edge's carriers at 300 K", "program": "The DFT code and BoltzTraP2 26.3.1", "known_error": "We have no test on magnets or on bands as narrow as its electrons', whose masses depend strongly on the functional, and whose real carriers often hop as small polarons."}, "notes": ["A carrier's mass is the harmonic mean over directions.", "The distance to the next band is the least at one k-point, among the states within 0.1 eV of the edge.", "The masses are averaged over magnetic domains.", "A density-of-states mass is that of one band with both spins which would hold as many carriers.", "The moments are held in their order, which a real crystal may have lost at 300 K. Another order, even of nearly the same energy, can halve or double a heavy mass.", "In reality an actinide's 5f bands are much changed by spin–orbit coupling and by correlation, which are left out, so the figures for any edge that is made of them are only a rough guide.", "Coordinates of k are in the reciprocal axes of the conventional cell.", "The remaining notes are on the crystal's structure and ground state.", "A partly filled 5f shell has several states in r²SCAN, and a calculation can end in one that is up to 0.1 eV per atom above the lowest, with another gap and another ranking of the magnetic orders. In our tests against measurement, r²SCAN bound U₂N₃ too strongly, by 0.12 to 0.15 eV per atom, though it had UN's formation energy right.", "r²SCAN puts the filled 5f levels of plutonium too high and the empty ones too low, so the real gap may be much wider than r²SCAN's.", "With spin–orbit coupling a gap in r²SCAN is usually too narrow, so it needn't be nearer the real one than the gap without.", "r²SCAN can choose the wrong magnetic order, or give one to a crystal that really has none."], "caution": "Some of these results are doubtful; see the notes after them.", "values": {"electron_mass_mₑ": 8.3, "electron_masses_by_direction_mₑ": {"in the ab plane": 6.6, "along c": 17}, "electron_density_of_states_mass_mₑ": 7.9, "effective_density_of_conduction_states_at_300_K_per_cm3": 5.5e+20, "conduction_bottom_at": "zone-boundary point k = (0.5, 0, 0.5)", "distance_to_the_next_conduction_band_of_its_spin_eV": 0.0, "distance_to_the_conduction_bottom_of_the_other_spin_eV": 0.32, "hole_mass_mₑ": 2.0, "hole_masses_by_direction_mₑ": {"in the ab plane": 1.4, "along c": 38}, "hole_density_of_states_mass_mₑ": 2.6, "effective_density_of_valence_states_at_300_K_per_cm3": 1.1e+20, "valence_top_at": "zone-boundary point k = (0.5, 0.5, 0)", "distance_to_the_next_valence_band_of_its_spin_eV": 0.05, "distance_to_the_valence_top_of_the_other_spin_eV": 0.59}, "structure": {"cell": {"a": 4.359, "c": 11.11}, "sites": [["Li", "2a", 0, 0, 0], ["Li", "2c", 0, 0.5, 0.25], ["U", "2b", 0, 0, 0.5], ["Pu", "2d", 0, 0.5, 0.75], ["N", "4e", 0, 0, 0.3033], ["N", "4f", 0, 0.5, 0.5308]], "relaxed_in": "r²SCAN", "starting_structure": "a calculated one from the Alexandria database"}, "ground_state": {"method": "r²SCAN", "program": "dft", "energy_above_hull_meV_per_atom": 0, "magnetic_order": "ferromagnetic", "kind_of_order_is_decided_in_this_method": false}, "notes_on_the_results": {"notes": ["HSE06 puts the conduction bottom at Γ, so the electrons' masses may differ from these.", "The gap of these bands, 0.73 eV, is well under HSE06's, 1.96, so their edges may be other states than the real ones, or have other shapes.", "The remaining notes are on the crystal's structure and ground state.", "The ground state's moments on plutonium are the spins alone, without the orbital moments that spin–orbit coupling brings. The real moments on plutonium, and their order, may be quite different, or they may vanish.", "The magnetic order is undecided, since an order that lay near or below parallel spins in rougher runs has no final run on this structure.", "A distortion to a lower symmetry strains the crystal by up to 0.2% and shifts atoms by up to 0.02 Å, which is averaged out in the structure that is given."]}, "run_times": {"this_property": ["r²SCAN single point with band energies, 6 runs (8 atoms, 392 k-points, spin-polarised): from 49 s (bands at 261 k-points) to 1.7 min (bands at 137 k-points) on 16 vCPUs (Intel Xeon), summing to 7.0 min.", "BoltzTraP2, band interpolation and Boltzmann transport (8 atoms, 7 bands, 662 irreducible k-points): 20 s on 4 vCPUs (AMD EPYC).", "Together these used 1.9 vCPU-hours."]}}